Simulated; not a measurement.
{"material": "amorphous SiO₂/largely crystalline HfO₂ with an oxide layer of 75% P and 25% Y", "family": "dipole layers between amorphous silica and largely crystalline hafnia", "design": {"dopant": "P", "codopant": "Y", "share": 25}, "added_cations_1e14_per_cm2": {"P": 5.44, "Y": 1.81}, "method": "Learned potentials made this structure. NEP89 quenched the two films, and PET-MAD relaxed them, and then, with every mass set to 25 u, melted the middle of the stack at 5000 K, held it at 3200 K for 4.5 ps, cooled it to 1400 K in 9 ps and then to 100 K, and relaxed it. r²SCAN at 500 eV (PAW, Γ point, dipole correction) then relaxed it for up to 12 steps, towards 0.12 eV/Å. Atoms tagged 0 stayed where the potentials put them, and those tagged 2 moved as one body. The undoped stacks' and crystalline oxides' values were calculated beforehand in the DFT code, with the same PAW files. A threshold shift is the vacuum step of a blank, which is the same stack with a layer of HfO₂, less this stack's. Each film's order is measured by the strongest Bragg peak of its outermost 12 cations, which is 1 in a perfect crystal. With only that many atoms, even a glass has a sizeable peak by chance. They are mostly atoms that are held during the melt, so either film can be less ordered nearer the layer. A cell counts only if a chain of bonds to oxygen joins the silica to the hafnia. By our own rule, a bond is within 1.25 times the sum of two covalent radii, or 3.1 Å for Ag, Cd, Hg, Tl, Pb, Bi and Po. This test wasn't applied to the blank's cells, or to those of the check against measurements. In trials with P alone, no chain of bonds joined the silica to the hafnia in 3 of 16 cells. The shift of such a cell is that of two separate faces with the oxide between them, and not of a bonded gate stack.", "check_against_measurements": "This method missed its check: for six elements, differences between mean shifts were 0.32 V off, where 0.25 was allowed and predicting no change gives 0.44. That supports a large change's direction, and not its size. The other quantities are unchecked. No measured shift was compared for P. Measured with Y alone, in other stacks: −0.14 V for 0.1 nm of its oxide, and −0.22 V for 0.7 nm (Zheng et al., IEEE Transactions on Electron Devices, 2022).", "limits": "There is no silicon channel, gate metal or fixed charge, and the layer was put at the interface by hand. The potentials have no explicit long-range electrostatics. PET-MAD's energies favour large dipoles more than r²SCAN's do, so it probably exaggerates differences between layers. The slab's free faces can set its gap. The melt's height is fixed by an assumed volume for each oxide, which the added thickness mostly repeats.", "zero_of_the_shifts": "The blank only adds HfO₂ to HfO₂, which should shift nothing, yet its vacuum step lies 0.26 ± 0.05 V from that of the stack with no layer, for an unknown cause. So the zero of these shifts is unsure by about that much, and those from the blank were mostly more negative than the measured ones.", "threshold_shift_of_all_cells_V": {"mean": -0.42, "standard_error": 0.111, "cells": 114, "mean_from_the_stack_with_no_layer": -0.139}, "r2SCAN": {"vacuum_step_hafnia_less_silica_eV": -0.683, "slab_gap_eV": 4.267, "highest_filled_state_shares": {"Si": 0.0, "O": 0.93, "Hf": 0.07, "P": 0.0, "Y": 0.0}, "lowest_empty_state_shares": {"Si": 0.05, "O": 0.52, "Hf": 0.35, "P": 0.02, "Y": 0.06}, "threshold_shift_V": -1.1, "largest_force_left_eV_per_angstrom": 0.059, "dopants": {"P": {"effective_coordination_number": 3.92, "oxygen_bond_angstrom": 1.538, "share_of_its_oxygens_on_Si": 0.33, "share_of_its_oxygens_on_Hf": 0.42}, "Y": {"effective_coordination_number": 5.8, "oxygen_bond_angstrom": 2.267, "share_of_its_oxygens_on_Si": 0.08, "share_of_its_oxygens_on_Hf": 0.58}}, "strongest_Bragg_peak_of_the_outermost": {"Hf": 1.0, "Si": 0.65}, "fewest_bonds_to_cut_to_part_the_films": 6, "Si_O_Si_bridges": 42, "oxygens_on_one_Si": 12, "O_O_bonds": 0}, "structure_from_the_learned_potentials": {"cell_angstrom": [10.5, 10.5, 30.0], "elements": "Si Si Si O O Si O Si O O O O O Si O Si O Si O O O Si O O Si O O O O O Si Si Si O Si Si O Si O O O O Si O Si O O O O O Si Si O O O Si Si O O O Si O O Si O O O O O O O O O O Hf O Hf Hf Hf O O Hf O O O O O O Hf Hf O Hf Hf O O Hf Hf O O Hf Hf Hf O O O Hf O Hf O Hf Hf O O O O O Hf O O Hf O O O O O O O O O O Hf O O O O O Hf O O Hf O O O Hf O O O O P O P O O O P P P P O O O O O O O Y O O O Y", "tags": "01111111100001010101110111110010001100111110011111000000000100001001011121112222112112211221212212122121211122121112112211112121121122212122222111111111111111111111111111", "positions_angstrom": [[6.223, 4.49, 6.55], [5.936, 4.347, 9.578], [8.333, 2.777, 10.438], [3.809, 2.583, 12.378], [8.619, 6.523, 12.682], [1.369, 5.573, 10.492], [1.054, 5.029, 9.019], [9.294, 6.719, 11.194], [10.458, 5.618, 11.279], [4.187, 0.811, 5.9], [7.568, 8.087, 6.001], [6.368, 3.982, 8.078], [7.666, 4.291, 5.802], [6.168, 7.698, 13.023], [9.73, 7.758, 7.482], [4.345, 1.077, 12.104], [4.166, 2.169, 8.094], [7.447, 0.775, 12.34], [9.373, 4.705, 7.737], [8.214, 2.133, 11.907], [2.186, 8.86, 14.24], [1.788, 9.925, 13.096], [4.89, 8.663, 6.355], [7.552, 8.045, 17.774], [6.523, 4.315, 17.76], [5.574, 5.897, 9.731], [8.101, 6.568, 10.107], [7.34, 10.367, 10.966], [3.679, 10.112, 8.193], [10.27, 10.38, 7.21], [7.509, 0.168, 9.336], [9.988, 9.17, 8.224], [6.169, 7.696, 6.81], [6.127, 0.39, 8.375], [6.592, 7.125, 9.898], [3.727, 3.938, 11.543], [9.416, 6.224, 5.453], [9.2, 7.764, 5.948], [9.786, 3.375, 10.119], [2.253, 4.43, 11.192], [5.934, 6.197, 13.765], [10.022, 8.069, 10.683], [1.074, 8.455, 10.387], [8.571, 9.499, 8.901], [10.389, 3.931, 8.749], [6.185, 7.752, 11.385], [8.143, 1.657, 9.284], [7.21, 3.923, 10.462], [1.976, 7.086, 10.441], [7.174, 5.686, 17.131], [9.216, 4.729, 6.106], [3.746, 9.859, 6.573], [6.428, 7.874, 8.434], [5.076, 3.48, 5.945], [2.205, 9.547, 6.032], [0.645, 10.102, 5.877], [0.906, 2.618, 6.207], [0.977, 9.071, 8.844], [0.717, 1.18, 5.405], [4.622, 3.676, 10.232], [3.995, 2.358, 6.474], [5.842, 6.102, 6.512], [2.51, 2.918, 6.081], [4.596, 0.791, 8.856], [4.431, 0.798, 10.483], [0.59, 2.769, 7.827], [10.373, 3.712, 5.53], [1.535, 9.47, 11.549], [10.183, 8.895, 5.182], [7.496, 8.323, 13.742], [5.865, 0.932, 12.751], [4.221, 5.152, 12.515], [9.756, 4.68, 22.996], [3.361, 3.103, 18.924], [9.842, 2.28, 20.587], [6.439, 4.178, 19.374], [1.007, 0.545, 23.289], [6.256, 8.454, 24.386], [2.752, 3.207, 24.388], [6.256, 9.927, 22.997], [4.551, 3.493, 21.076], [10.467, 2.282, 17.274], [6.255, 1.955, 22.804], [1.136, 0.78, 21.11], [2.685, 8.658, 19.537], [4.504, 1.91, 24.761], [1.006, 1.915, 24.761], [4.496, 0.885, 21.196], [6.459, 2.551, 20.844], [9.755, 3.209, 24.389], [2.757, 9.93, 23.003], [9.634, 7.325, 20.62], [6.252, 3.206, 24.388], [6.298, 1.473, 19.1], [1.006, 7.163, 24.762], [9.759, 8.458, 24.39], [3.857, 8.332, 15.153], [2.756, 1.958, 22.803], [5.955, 9.139, 19.83], [4.505, 0.543, 23.288], [4.503, 5.792, 23.282], [7.654, 9.979, 19.51], [6.259, 7.204, 22.799], [4.48, 6.31, 21.083], [8.001, 1.911, 24.76], [1.009, 9.826, 19.667], [2.638, 5.761, 19.178], [2.997, 1.993, 20.632], [8.006, 7.16, 24.755], [1.005, 5.797, 23.286], [6.378, 7.431, 20.755], [1.002, 4.357, 24.815], [1.302, 3.783, 17.267], [0.782, 8.449, 21.107], [9.627, 9.817, 15.58], [4.504, 4.352, 24.81], [0.791, 4.793, 19.119], [0.822, 5.928, 21.063], [9.762, 1.96, 22.805], [2.756, 8.456, 24.388], [5.415, 7.514, 16.472], [8.228, 3.315, 21.06], [9.608, 9.044, 19.137], [8.035, 0.809, 20.986], [8.004, 4.353, 24.811], [7.963, 6.137, 21.086], [9.758, 9.93, 23.002], [8.058, 8.599, 20.99], [7.217, 2.932, 17.193], [6.255, 4.677, 22.996], [2.488, 7.188, 20.704], [1.171, 9.489, 17.469], [4.507, 7.158, 24.755], [2.754, 7.207, 22.802], [9.766, 7.209, 22.802], [2.623, 0.538, 18.739], [8.004, 5.792, 23.284], [10.305, 1.068, 18.856], [2.752, 4.68, 23.0], [8.005, 0.542, 23.289], [4.508, 9.6, 24.813], [8.004, 9.602, 24.814], [1.008, 9.606, 24.818], [4.395, 4.781, 19.531], [4.938, 4.488, 17.454], [8.434, 0.38, 13.624], [9.695, 3.493, 18.713], [7.493, 0.397, 17.373], [6.498, 1.524, 17.553], [4.616, 4.134, 14.802], [4.586, 5.402, 14.011], [9.755, 1.765, 15.356], [10.191, 6.471, 18.736], [1.09, 3.316, 20.538], [8.935, 7.615, 13.815], [2.348, 10.485, 17.31], [6.417, 7.059, 17.51], [9.716, 0.426, 14.57], [5.175, 1.568, 16.833], [1.873, 1.258, 16.532], [9.088, 7.015, 15.199], [3.202, 0.255, 12.894], [4.99, 8.628, 13.61], [3.576, 6.386, 14.637], [10.034, 8.455, 13.31], [9.722, 8.133, 17.057], [5.716, 6.68, 18.845], [0.526, 0.397, 13.668], [3.496, 9.791, 16.59], [3.462, 3.071, 16.708]]}, "structure_after_r2SCAN": {"cell_angstrom": [10.5, 10.5, 30.0], "elements": "Si Si Si O O Si O Si O O O O O Si O Si O Si O O O Si O O Si O O O O O Si Si Si O Si Si O Si O O O O Si O Si O O O O O Si Si O O O Si Si O O O Si O O Si O O O O O O O O O O Hf O Hf Hf Hf O O Hf O O O O O O Hf Hf O Hf Hf O O Hf Hf O O Hf Hf Hf O O O Hf O Hf O Hf Hf O O O O O Hf O O Hf O O O O O O O O O O Hf O O O O O Hf O O Hf O O O Hf O O O O P O P O O O P P P P O O O O O O O Y O O O Y", "tags": "01111111100001010101110111110010001100111110011111000000000100001001011121112222112112211221212212122121211122121112112211112121121122212122222111111111111111111111111111", "positions_angstrom": [[6.223, 4.49, 6.55], [5.874, 4.358, 9.55], [8.288, 2.8, 10.391], [3.873, 2.676, 12.329], [8.586, 6.617, 12.552], [1.36, 5.559, 10.499], [1.07, 5.007, 9.023], [9.29, 6.7, 11.082], [10.447, 5.613, 11.27], [4.187, 0.811, 5.9], [7.568, 8.087, 6.001], [6.368, 3.982, 8.078], [7.666, 4.291, 5.802], [6.232, 7.83, 12.872], [9.73, 7.758, 7.482], [4.364, 1.152, 12.076], [4.166, 2.169, 8.094], [7.433, 0.839, 12.28], [9.373, 4.705, 7.737], [8.232, 2.174, 11.86], [2.153, 8.925, 14.118], [1.791, 9.998, 12.973], [4.89, 8.663, 6.355], [7.725, 8.243, 17.355], [6.608, 4.528, 17.246], [5.57, 5.914, 9.723], [8.123, 6.476, 9.99], [7.317, 10.424, 10.926], [3.679, 10.112, 8.193], [10.27, 10.38, 7.21], [7.512, 0.186, 9.307], [9.988, 9.17, 8.224], [6.169, 7.696, 6.81], [6.127, 0.39, 8.375], [6.632, 7.102, 9.842], [3.707, 3.999, 11.465], [9.416, 6.224, 5.453], [9.2, 7.764, 5.948], [9.73, 3.431, 10.105], [2.182, 4.404, 11.247], [5.989, 6.325, 13.552], [10.034, 8.035, 10.575], [1.097, 8.434, 10.352], [8.571, 9.499, 8.901], [10.389, 3.931, 8.749], [6.298, 7.854, 11.25], [8.148, 1.677, 9.232], [7.092, 3.87, 10.473], [1.986, 7.06, 10.432], [7.28, 5.903, 16.643], [9.216, 4.729, 6.106], [3.746, 9.859, 6.573], [6.428, 7.874, 8.434], [5.076, 3.48, 5.945], [2.205, 9.547, 6.032], [0.645, 10.102, 5.877], [0.906, 2.618, 6.207], [0.977, 9.071, 8.844], [0.717, 1.18, 5.405], [4.491, 3.737, 10.09], [3.995, 2.358, 6.474], [5.842, 6.102, 6.512], [2.51, 2.918, 6.081], [4.596, 0.791, 8.856], [4.441, 0.843, 10.467], [0.59, 2.769, 7.827], [10.373, 3.712, 5.53], [1.598, 9.489, 11.443], [10.183, 8.895, 5.182], [7.536, 8.438, 13.635], [5.872, 1.02, 12.72], [4.266, 5.312, 12.26], [9.857, 4.95, 22.489], [3.422, 3.42, 18.459], [9.903, 2.54, 20.114], [6.537, 4.375, 18.855], [1.108, 0.815, 22.782], [6.357, 8.723, 23.879], [2.853, 3.477, 23.881], [6.357, 10.197, 22.49], [4.66, 3.771, 20.585], [10.55, 2.549, 16.839], [6.357, 2.225, 22.296], [1.238, 1.05, 20.629], [2.841, 8.968, 19.103], [4.605, 2.18, 24.254], [1.107, 2.185, 24.254], [4.609, 1.17, 20.68], [6.54, 2.787, 20.329], [9.857, 3.479, 23.881], [2.858, 10.2, 22.496], [9.745, 7.591, 20.141], [6.354, 3.476, 23.881], [6.446, 1.694, 18.575], [1.107, 7.433, 24.255], [9.86, 8.728, 23.883], [3.929, 8.498, 14.916], [2.857, 2.227, 22.296], [6.075, 9.405, 19.298], [4.607, 0.813, 22.781], [4.605, 6.062, 22.774], [7.767, 10.236, 18.971], [6.36, 7.474, 22.292], [4.588, 6.584, 20.585], [8.103, 2.18, 24.252], [1.129, 10.094, 19.22], [2.759, 6.056, 18.662], [3.097, 2.271, 20.146], [8.108, 7.43, 24.248], [1.106, 6.066, 22.778], [6.495, 7.714, 20.268], [1.103, 4.627, 24.308], [1.402, 4.026, 16.792], [0.902, 8.704, 20.625], [9.774, 10.02, 15.381], [4.606, 4.621, 24.302], [0.948, 5.024, 18.669], [0.948, 6.183, 20.573], [9.863, 2.229, 22.298], [2.858, 8.726, 23.881], [5.57, 7.771, 16.063], [8.298, 3.572, 20.583], [9.753, 9.288, 18.676], [8.143, 1.068, 20.466], [8.105, 4.623, 24.304], [8.068, 6.412, 20.575], [9.859, 10.2, 22.494], [8.168, 8.878, 20.474], [7.296, 3.156, 16.653], [6.356, 4.947, 22.489], [2.612, 7.46, 20.207], [1.361, 9.709, 17.051], [4.608, 7.428, 24.248], [2.856, 7.477, 22.294], [9.868, 7.479, 22.295], [2.727, 0.855, 18.287], [8.106, 6.062, 22.777], [10.383, 1.312, 18.381], [2.854, 4.949, 22.493], [8.107, 0.812, 22.781], [4.609, 9.87, 24.306], [8.106, 9.872, 24.307], [1.109, 9.875, 24.311], [4.515, 5.062, 19.048], [5.026, 4.756, 16.973], [8.438, 0.402, 13.5], [9.794, 3.763, 18.252], [7.548, 0.609, 16.796], [6.581, 1.746, 17.024], [4.695, 4.257, 14.471], [4.633, 5.559, 13.757], [9.775, 1.98, 14.983], [10.34, 6.699, 18.286], [1.18, 3.565, 20.074], [8.964, 7.721, 13.64], [2.481, 10.755, 16.879], [6.585, 7.276, 17.074], [9.76, 0.582, 14.336], [5.241, 1.814, 16.348], [1.96, 1.477, 16.064], [9.192, 7.095, 14.988], [3.2, 0.346, 12.84], [5.022, 8.775, 13.353], [3.63, 6.521, 14.409], [10.043, 8.565, 13.104], [9.955, 8.279, 16.71], [5.86, 6.897, 18.39], [0.528, 0.517, 13.39], [3.669, 10.083, 16.201], [3.529, 3.306, 16.262]]}, "notes_on_the_results": {"note": "This is one small cell. Its step scatters from cell to cell by 0.6 to 1.2 V, depending on the layer, so only the mean of many is a prediction. A state's shares are as the DFT code divides it among the atoms, and another division would give other shares. In 26 of the 114 cells in the mean, cutting 3 bonds or fewer would part the two films. The other 88 have a mean shift of −0.44 ± 0.13 V."}, "run_times": ["melt and quench of 2 cells with the learned potential PET-MAD, 64 runs (170 atoms): 2,610 to 5,539 s each on 4 vCPUs (AMD EPYC, Intel Xeon).", "r²SCAN relaxation, 128 runs (170 atoms): 126 to 662 s each on 16 vCPUs (AMD EPYC, Intel Xeon).", "HSE06 single point, 3 runs (170 atoms): 481 to 887 s each on 16 vCPUs (AMD EPYC, Intel Xeon)."]}